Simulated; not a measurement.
{"material": "amorphous Hf₅₁Zr₃₉Ti₁₀ oxide", "family": "amorphous high-κ oxides", "design": {"base": "Hf", "second": "Ti", "second_percent": 10, "third": "Zr", "third_percent": 39, "fourth": null, "fourth_percent": 0, "nitrogen": 0}, "nominal_atomic_percent": {"Hf": 17.0, "O": 66.67, "Ti": 3.33, "Zr": 13.0}, "method": "One cell of this glass, which learned potentials quenched from the melt and DFT then relaxed. One cell's values scatter about the glass's. Springs kept the hot anions from pairing. So fast a quench leaves more disorder than a real glass has, and the composition may really crystallise or unmix. VASP then calculated the cells in r²SCAN+rVV10 at one k-point, without spin. A cell counts as relaxed if no force is over 0.15 eV/Å. A learned potential proposes how the ions follow a strain or a field, and directions in which it slides are pinned. That can leave one cell's modulus a fifth too high. The moduli are Voigt's averages, an upper bound. Neighbours are counted within 1.32 times the cation's usual distance to its three nearest anions, and their means are over the cations. The mean bond length averages each kind of bond's median. The formation energy is from the elements' crystals and molecules, whose runs had their own cutoff and k-meshes, with no correction. The electrons' responses are plain r²SCAN's. The spectrum is of independent electrons on a finer mesh, with the empty bands raised by HSE06's shift. Tauc's line is fitted where α is 30,000 to 200,000 per cm, and no gap is given where it ends well below the cells' lowest transitions. The index is at 633 nm, from ε∞ in a finite field, with that spectrum's dispersion.", "check_against_measurements": {"summary": "Against measurements on dense films and bulk glasses of oxides and oxynitrides, this method's mean error, and its root-mean-square error in a change, were: density 1% low and 5% (45 cases); Young's modulus 18% low and 21% (29 cases); index 1% high and 3% (34 cases); dielectric constant κ 3% low and 37% (76 cases); Tauc gap 13% low and 23% (31 cases, and 1 with no value). Over amorphous materials of all sorts, they were 1% high and 2% for 50 bond lengths, and 1% high and 13% for 53 coordination numbers. No formation energy or thermal conductivity was compared.", "properties": {"density": {"bar": "met", "least_change_taken_as_resolved": "12%"}, "Young's modulus": {"bar": "missed, with an error in a change of 21% (23% among films), against a bar of 11% and 64% for predicting no change", "least_change_taken_as_resolved": "26%"}, "refractive index": {"bar": "missed, with an error in a change of 4.1% among films, against a bar of 3.5% and 19% for predicting no change", "least_change_taken_as_resolved": "7%"}, "dielectric constant κ": {"bar": "missed, with an error in a change of 37% (45% among films), against a bar of 15% and 90% for predicting no change", "least_change_taken_as_resolved": "57%"}, "Tauc gap": {"bar": "missed, with an error in a change of 23%, against a bar of 9% and 39% for predicting no change", "least_change_taken_as_resolved": "26%"}, "mean bond length": {"bar": "missed, with an error in a change of 2.7% among films, against a bar of 2% and 22% for predicting no change", "least_change_taken_as_resolved": "4%"}, "mean coordination number": {"bar": "missed, with an error in a change of 13% (15% among films), against a bar of 10% and 69% for predicting no change", "least_change_taken_as_resolved": "17%"}}}, "known_limit": "In the comparison with measurements, five of nine films with much La or Zr had a calculated κ of 1.6 to 1.8 times the measured one, though two of LaLuO₃ had a third too little. So a rise in κ that comes from adding either may not be real.", "atoms_in_the_cell": {"Hf": 17, "O": 66, "Ti": 3, "Zr": 13}, "density_g_per_cm3": 7.762, "youngs_modulus_gpa": 168.781, "mean_coordination": 6.606, "mean_bond_length_angstrom": 2.109, "formation_energy_ev_per_atom": -3.669, "bulk_modulus_gpa": 153.706, "shear_modulus_gpa": 64.079, "failures": [], "structure_from_the_learned_potential": {"cubic_cell_side_angstrom": 10.54, "positions_angstrom": {"Hf": [[0.953, 8.729, 3.385], [6.181, 6.765, 0.317], [8.648, 3.485, 0.017], [4.831, 1.526, 7.883], [6.118, 6.691, 3.572], [1.137, 6.202, 5.461], [9.405, 9.312, 6.446], [5.77, 3.563, 2.636], [0.36, 0.966, 1.709], [5.905, 7.675, 7.102], [3.58, 3.891, 5.248], [10.519, 9.162, 10.046], [0.649, 6.032, 0.308], [3.035, 5.997, 2.317], [2.467, 9.185, 6.917], [0.528, 1.489, 5.362], [8.376, 4.879, 5.683]], "O": [[9.019, 0.589, 5.416], [8.694, 0.047, 8.065], [6.341, 8.877, 3.689], [7.539, 2.886, 1.815], [6.348, 5.406, 1.956], [9.9, 4.999, 9.564], [7.297, 5.165, 9.815], [2.107, 7.249, 6.903], [7.528, 7.481, 1.838], [7.3, 9.006, 6.243], [4.632, 1.778, 1.679], [0.961, 2.287, 7.148], [9.435, 5.161, 1.61], [1.722, 9.275, 8.925], [9.323, 2.986, 5.753], [2.498, 7.33, 3.871], [6.933, 0.737, 3.68], [0.818, 9.44, 1.38], [3.082, 0.903, 10.196], [0.565, 6.759, 2.402], [9.716, 8.225, 8.101], [0.208, 0.663, 10.153], [2.544, 9.384, 4.909], [10.043, 5.266, 4.268], [4.689, 5.661, 10.023], [4.226, 8.568, 7.802], [10.415, 2.438, 3.586], [8.685, 9.641, 0.31], [1.737, 5.737, 9.084], [2.374, 2.214, 4.862], [3.611, 9.842, 2.453], [6.427, 1.086, 6.682], [7.274, 3.78, 4.26], [9.752, 7.342, 10.445], [7.967, 6.462, 4.331], [7.423, 6.242, 7.005], [4.087, 4.303, 1.731], [4.657, 10.419, 4.898], [6.336, 10.202, 0.985], [9.423, 8.534, 3.079], [1.901, 3.006, 9.4], [1.982, 4.633, 6.429], [10.008, 5.564, 6.934], [4.813, 2.953, 9.414], [10.205, 2.824, 1.06], [1.741, 4.555, 1.215], [4.662, 8.203, 10.426], [0.674, 10.357, 6.704], [4.818, 5.15, 4.132], [7.306, 3.755, 7.27], [4.596, 3.369, 6.901], [4.714, 6.059, 7.611], [6.993, 7.704, 9.121], [2.084, 4.854, 3.87], [0.975, 0.214, 3.641], [4.716, 2.58, 4.125], [5.431, 0.074, 9.166], [5.007, 7.578, 5.255], [9.053, 0.643, 2.387], [7.511, 1.989, 9.579], [0.064, 8.052, 5.241], [4.567, 7.376, 2.445], [9.619, 2.86, 8.683], [2.092, 2.052, 2.022], [2.439, 7.027, 0.588], [3.17, 0.631, 7.41]], "Ti": [[6.418, 10.36, 5.158], [4.062, 8.686, 3.995], [9.145, 6.679, 2.811]], "Zr": [[8.755, 6.52, 8.645], [3.374, 7.0, 9.111], [7.761, 9.603, 2.302], [7.386, 0.011, 9.66], [4.41, 10.122, 0.485], [3.45, 1.182, 3.387], [3.255, 2.924, 0.462], [0.723, 4.146, 8.084], [8.388, 2.004, 7.345], [1.565, 1.076, 8.724], [5.699, 4.512, 8.416], [0.411, 4.145, 2.713], [8.367, 2.14, 3.71]]}}, "structure_relaxed_by_dft": {"cubic_cell_side_angstrom": 10.506, "positions_angstrom": {"Hf": [[0.996, 8.707, 3.348], [6.086, 6.766, 0.381], [8.597, 3.466, 0.025], [4.823, 1.545, 7.835], [6.113, 6.627, 3.566], [1.12, 6.174, 5.46], [9.379, 9.268, 6.408], [5.761, 3.512, 2.636], [0.363, 0.976, 1.69], [5.88, 7.657, 7.078], [3.568, 3.887, 5.231], [10.496, 9.13, 9.999], [0.627, 6.006, 0.305], [3.026, 5.985, 2.273], [2.472, 9.186, 6.864], [0.524, 1.478, 5.341], [8.344, 4.847, 5.677]], "O": [[8.989, 0.552, 5.358], [8.68, 0.021, 8.023], [6.299, 8.84, 3.66], [7.524, 2.85, 1.798], [6.36, 5.341, 1.959], [9.836, 4.99, 9.525], [7.253, 5.165, 9.816], [2.113, 7.241, 6.88], [7.518, 7.432, 1.845], [7.284, 8.965, 6.211], [4.605, 1.741, 1.685], [0.913, 2.29, 7.118], [9.426, 5.143, 1.608], [1.731, 9.245, 8.881], [9.281, 2.958, 5.727], [2.563, 7.332, 3.807], [6.877, 0.742, 3.646], [0.83, 9.416, 1.365], [2.999, 0.915, 10.214], [0.604, 6.704, 2.415], [9.695, 8.181, 8.066], [0.174, 0.658, 10.106], [2.55, 9.371, 4.858], [10.012, 5.237, 4.249], [4.629, 5.65, 10.015], [4.227, 8.59, 7.737], [10.383, 2.418, 3.57], [8.664, 9.618, 0.312], [1.692, 5.755, 9.041], [2.355, 2.215, 4.869], [3.602, 9.785, 2.448], [6.422, 1.076, 6.661], [7.247, 3.764, 4.243], [9.705, 7.33, 10.43], [7.949, 6.447, 4.35], [7.384, 6.216, 7.001], [4.085, 4.279, 1.756], [4.642, 10.376, 4.909], [6.305, 10.106, 0.967], [9.418, 8.49, 3.054], [1.905, 3.031, 9.356], [1.99, 4.625, 6.428], [9.983, 5.555, 6.884], [4.806, 2.94, 9.406], [10.176, 2.822, 1.046], [1.755, 4.543, 1.189], [4.591, 8.203, 10.357], [0.671, 10.318, 6.663], [4.827, 5.119, 4.147], [7.288, 3.74, 7.272], [4.583, 3.385, 6.899], [4.688, 6.069, 7.612], [6.944, 7.735, 9.116], [2.098, 4.85, 3.867], [1.007, 0.225, 3.613], [4.69, 2.55, 4.134], [5.371, 0.113, 9.148], [5.007, 7.525, 5.222], [9.039, 0.63, 2.391], [7.492, 1.939, 9.545], [0.092, 8.026, 5.204], [4.638, 7.292, 2.32], [9.605, 2.838, 8.694], [2.07, 2.097, 2.052], [2.394, 7.032, 0.579], [3.15, 0.661, 7.389]], "Ti": [[6.41, 10.328, 5.133], [4.09, 8.661, 3.961], [9.139, 6.64, 2.829]], "Zr": [[8.694, 6.515, 8.648], [3.321, 7.022, 9.058], [7.746, 9.557, 2.276], [7.337, 10.446, 9.6], [4.365, 10.108, 0.476], [3.406, 1.168, 3.397], [3.246, 2.936, 0.461], [0.716, 4.153, 8.06], [8.378, 1.993, 7.361], [1.539, 1.098, 8.698], [5.667, 4.517, 8.422], [0.443, 4.114, 2.701], [8.344, 2.11, 3.72]]}}, "run_times": ["melt and quench on the learned potential PET-MAD-S 1.6 (with VASP's single points, to correct its pressure), 6 runs (99 to 102 atoms): 6,992 to 10,559 s each on 4 vCPUs (AMD EPYC).", "r²SCAN+rVV10 relaxation in VASP, 6 runs (99 to 102 atoms): 496 to 1,968 s each on 16 vCPUs (AMD EPYC, Intel Xeon).", "r²SCAN response to a field in VASP, 4 runs (99 to 102 atoms): 1,335 to 2,331 s each on 16 vCPUs (AMD EPYC).", "r²SCAN+rVV10 force constants in VASP, 4 runs (99 to 102 atoms): 748 to 1,079 s each on 16 vCPUs (AMD EPYC, Intel Xeon).", "r²SCAN+rVV10 elastic constants in VASP, 6 runs (99 to 102 atoms): 990 to 3,731 s each on 16 vCPUs (AMD EPYC).", "HSE06 levels in VASP, 4 runs (99 to 102 atoms): 290 to 341 s each on 16 vCPUs (AMD EPYC, Intel Xeon).", "r²SCAN optical spectrum in VASP, 4 runs (99 to 102 atoms): 870 to 1,063 s each on 16 vCPUs (AMD EPYC)."]}